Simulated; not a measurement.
{"formula": "Li2PdH2", "space_group": "I4/mmm", "property": "optical response and colour of a metal", "method": {"name": "r²SCAN", "program": "dft", "known_error": "In our tests on 21 metals, its reflectance near 633 nm missed the measured one by 4 percentage points in the median, but by 19 to 28 in copper, TiN and AuAl₂, and in an earlier test by 38 in VN."}, "notes": ["The spectrum is that of independent particles, without local fields or spin–orbit coupling. The free electrons' damping isn't calculated, but taken as 0.1 eV. The transitions between bands are smeared by 0.1 eV, and their lifetimes, which would smooth peaks and dips, are left out.", "The lowest plasmon is taken as the first energy at which ε₁ rises through zero with an ε₂ under 2, or under 5 if that zero is sharp. The strongest peak of energy loss can lie far higher."], "structure": {"cell": {"a": 3.089, "c": 10.265}, "sites": [["Li", "4e", 0, 0, 0.3543], ["Pd", "2a", 0, 0, 0], ["H", "4e", 0, 0, 0.1627]], "relaxed_in": "r²SCAN", "starting_structure": "a calculated one from the Materials Project"}, "values": {"unscreened_plasma_energy_of_free_electrons_eV": 3.24, "least_unscreened_plasma_energy_over_polarisations_eV": 0.92, "polarisation_of_plasmon_and_onset": "across c", "lowest_plasmon_eV": 4.37, "interband_onset_eV": 0.4, "width_of_clear_window_above_plasmon_eV": 0.0, "reflectance_percent": {"450 nm": 44, "550 nm": 56, "633 nm": 60, "650 nm": 60}, "permittivity_at_633_nm": {"ε1": -6.0, "ε2": 3.2}, "interband_ε2": {"0.5 eV": 5.6, "0.75 eV": 23, "1 eV": 26, "1.25 eV": 32, "1.5 eV": 12, "2 eV": 2.8, "3 eV": 1.6, "5 eV": 4.5}, "plasmonic_quality_−ε1/ε2_at_633_nm": 1.9, "colour_CIELAB": {"L*": 80, "a*": -2, "b*": 12, "C*": 12}, "sunlight_absorbed_by_an_opaque_piece_percent": 48, "daylight_through_a_10_nm_film_percent": 61, "width_of_hyperbolic_range_eV": 1.44, "absorption_of_a_small_sphere_in_water_um2_per_um3": {"400 to 700 nm": 42, "700 to 1350 nm": 3.3}, "mean_interband_ε2_from_800_to_2500_nm": 22}, "ground_state": {"method": "r²SCAN", "program": "dft", "energy_above_hull_meV_per_atom": 0, "magnetic_order": "none"}, "notes_on_the_results": {"notes": ["A reflectance is a flat surface's at normal incidence, and the colour is that of its mirror reflection in daylight. They and ε are means over polarisations. The film is free-standing, and the sunlight is AM1.5G. The sphere is far smaller than the wavelength, and a value for a range is a mean over photon energy.", "The crystal is so anisotropic that the film is calculated from the whole tensor of ε, and not from its mean. The film's value is the daylight that passes through flat grains which are much wider than the wavelength, averaged over all their orientations, for unpolarised light that falls face on. A single crystal 10 nm thick would pass 39 to 76%, depending on its orientation. A film whose grains are far smaller than its thickness would pass 59%, by Bruggeman's effective medium. We haven't tested either model of the grains against a measured film, and grains of a size between them can give a value outside both.", "The free electrons' plasma energy is 3.24 eV (3.9 across c and 0.9 along c). The plasmon is given for light polarised across c, where the crystal conducts best. That polarisation's ε₁ first rises through zero at 0.56 eV, but with an ε₂ of 25 that is too damped to count as a plasmon. The lowest zero that is sharp, or has little loss, is the plasmon at 4.37 eV. By axis, the lowest plasmons are: 4.37 eV (a zero at 0.56 eV is too damped) across c and none under 8 eV (a zero at 0.34 eV is too damped) along c.", "Up to 8 eV, the mean ε₂ of the transitions between bands has local peaks of 36 at 1.2 eV and 4.5 at 5.1 eV. For light polarised across c, the ε₂ of the transitions between bands first reaches 1 at 0.40 eV. It is over 1 at the plasmon, so no clear window, in which it would stay under 1, opens there.", "At 633 nm, by axis, ε is −12 + 4.7i across c and 5.4 + 0.18i along c. Depending on the polarisation, it reflects 82% across c and 16% along c, a contrast of 66 points.", "Between 0.5 and 5 eV, a small sphere of it in water absorbs with its most prominent peak at 2.64 eV, where its cross-section for each volume is 81 μm² per μm³ and ε is −3.5 + 2.3i for the polarisation that absorbs most. The sphere's plasmon needs ε₁ near −3.5 and a small ε₂.", "From 1.39 eV to 2.83 eV the crystal is hyperbolic: ε₁ is negative for one polarisation and positive for another, and in both larger in size than ε₂. The loss matters least at 2.00 eV, where ε is −11 + 4.3i across c and 5.5 + 0.17i along c. Its lower end is set by the negative ε₁, and just beyond it ε is −27 + 27i across c. Its upper end is set by the negative ε₁, and just beyond it ε is −2.4 + 2.4i across c."]}, "run_times": {"this_property": ["r²SCAN single point with independent-particle optics (5 atoms, 1,200 k-points, 23 empty bands): 1.8 min on 4 vCPUs (AMD EPYC)."]}}